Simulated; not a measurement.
{"property": "core-level binding energies and their shifts (XPS)", "surface": "bare Mo(110)", "species": "WOCl4 (tetrachlorooxotungsten), adsorbed whole. Its W is bonded to 4 Mo of the surface; its O is bonded to 3 Mo of the surface; 1 of its Cl is bonded to 2 Mo of the surface; 2 of its Cl are each bonded to 3 Mo of the surface.", "structure_from": "r²SCAN+rVV10 in our DFT code relaxed it, after a search with a learned potential. It's the lowest structure found in which the adsorbate stays whole, but the search also met a lower product of a reaction. In that functional it lies at -5.50 eV from the clean slab and the free adsorbate.", "series": ["Core levels after adsorption of compounds of W on bare Mo(110), changing the ligands", "Core levels after adsorption of WOCl4 on the close-packed faces of bare metals, changing the metal", "Core levels after adsorption of WOCl4 on the metals, nitrides and oxides that meet in selective deposition, changing the surface"], "slab": "The slab was cut from the bulk crystal, with 4 atomic layers. The lowest 2 are held at the bulk's places. Here its cell has 64 Mo, W, O and 4 Cl in all, on 1.12 nm², which makes 0.89 of the added species per nm².", "definition": "A binding energy is the energy that takes one electron out of that atom's core shell, with the other electrons relaxed and the nuclei held, as in the main line of an X-ray photoelectron spectrum (XPS). It counts from the Fermi level. For a shift from a gas, the clean face's work function is added. A shift is this line less the other, so that a positive one is a higher binding energy. Its initial-state part is the change in the depth of the shell's Kohn–Sham level without a hole, and its final-state part is the rest, which is negative where the hole is better screened. Satellites, multiplets and vibrations are left out.", "method": "Plane-wave PAW DFT in VASP 6.6.1, in r²SCAN, RPBE and PBEsol, all on that one structure, with a cutoff of 450 eV, real-space projectors, Gaussian smearing of 0.15 eV, a Γ-centred 3×3 mesh, and the Coulomb kernel cut off across the vacuum. The PAW files are Mo_sv, W_sv_GW, O and Cl_GW. Each energy is the difference of two self-consistent total energies, with and without the hole (ΔSCF). The hole is spherical and has no spin, and the rest of the core is frozen. The runs have no spin. The electron goes to the Fermi level. Our own classical correction, for a charge and its mirror image with the calculated dipole, takes out the repulsion of the hole's periodic images. Charges are Bader's, from critic2, and count the hole's own. They're only a rough guide to a shift, since a hole makes its atom's basin swell, and the border between two atoms of one element moves easily. So a species' gain of Bader electrons overstates what the hole draws from the slab, most of all where its atom is bonded to the surface. A bond here is a distance within about 0.4 Å of the sum of two covalent radii.", "scale": "The calculation gives only differences, so each functional is made to match one measured line of each element, which no shift depends on: W 4f7/2 at 31.4 eV from the Fermi level in tungsten (as given by the X-Ray Data Booklet); Cl 2p3/2 at 207.39 eV in HCl gas (as given by Beach, 1985); O 1s at 539.9 eV in H2O gas (as given by Ozaki et al., 2016); Mo 3d5/2 at 227.9 eV from the Fermi level in molybdenum (as given by the X-Ray Data Booklet).", "known_errors": "Our lab check was on faces of metals, clean and with atoms or small molecules. r²SCAN missed 19 measured shifts of the substrate's own top atoms by 0.07 eV on average, or 20% of their mean size (RPBE by 0.06 eV and PBEsol by 0.06 eV), and by 0.1 at most, and had the right sign in 15 of the 15 of 0.2 eV or more. It missed 34 binding energies by 0.20 eV on average, or 0.05% (RPBE by 0.26 eV and PBEsol by 0.27 eV), and by 0.7 at most. In a change of those from one species or surface to another it missed by 0.29 eV, or 23% of the changes' mean size. That met our own marks. It had no case like this one, with such a species on this sort of substrate, so these values' errors may be larger. A transition metal's own line in a compound is less sure: r²SCAN missed 6 measured shifts of Ti, Cr, Fe and Co between gases by 0.45 eV on average, or 18% (HSE06 by 0.30 eV). The scale of W is set in a metallic crystal, and carries over to other materials less well. On such scales r²SCAN's binding energies of gases were off from measurements by -0.1 to +0.1 eV for Sn, -1.2 to -0.3 eV for Ti, -1.1 to -0.3 eV for Cr, +0.3 to +0.4 eV for Fe and +0.2 to +0.9 eV for Co (at most 0.3%), and no other element was tested. A distance between such a line and another element's has that error too, and shifts between like compounds should be surer. On the molecules by which we chose the PAW files, r²SCAN's shifts differed on average from those of all-electron PySCF, whose whole core relaxes, by 0.07 eV for W (1%; 4 molecules; 0.03 eV in the final-state part alone), 0.09 eV for Cl (3%; 7 molecules; 0.03 eV in the final-state part alone), 0.03 eV for O (2%; 8 molecules; 0.05 eV in the final-state part alone) and 0.17 eV for Mo (3%; 4 molecules; 0.04 eV in the final-state part alone). In tests on Al, Cu or Ru, a line moved by 0.02 eV on average and 0.07 at most with the holes twice as far apart, at the same coverage (6 holes, in PBEsol); by 0.01 eV on average and 0.02 at most with a finer k-mesh (6 holes, in PBEsol); by 0.04 eV on average and 0.14 at most with a cutoff of 600 eV and exact projectors (6 holes, in r²SCAN). At the top of a tall species the holes' distance moved one by 0.11 eV. No thicker slab of a metal was tested. No shift of a surface species from a free molecule was checked against measurements, and such a one also has the error of the face's vacuum level. The lines are for this coverage, and include the field of the species in the other cells. In three PBEsol tests outside metals, a quarter of the coverage moved a line by 0.14 to 0.37 eV, or 14 to 27% of the species' change to the vacuum level. A line also depends on its structure: bonds 0.02 Å shorter moved one molecule's Hf 4f by 0.22 eV.", "doubts_on_the_structure": ["It counts as whole, but has 1 W–O bond stretched by over 18%, and so has gone part of the way to a reaction."], "not_calculated": "The lines of 1 further sort of atom in or beside the species.", "substrate": {"about": "Its own lines are of a hole in a supercell of 64 atoms of the bulk crystal, at the slab's calculated lattice. The scales' crystals have lattices of their own, so even a pure metal's line can differ a little from the one that sets its scale.", "binding_energy_eV": {"Mo 3d5/2": {"r²SCAN": 227.9, "RPBE": 227.9, "PBEsol": 227.9}}, "clean_face's_work_function_eV": {"r²SCAN": 4.63, "RPBE": 4.45, "PBEsol": 4.74}, "work_function_with_the_species_in_r²SCAN_eV": 5.15}, "lines": [{"line": "W 4f7/2", "atom": "W1", "which_is": "W in WOCl4, bonded to O and 4 Cl, and to 4 Mo of the surface", "atoms_like_it_with_itself": 1, "bond_lengths_ang": {"O": [2.1], "Cl": [2.35, 2.54, 2.55, 2.56], "surface Mo": [2.52, 2.62, 2.76, 2.93]}, "height_over_the_clean_face's_outermost_heavy_atom_ang": 2.0, "binding_energy_eV": {"r²SCAN": 31.77, "RPBE": 31.78, "PBEsol": 31.79}, "shifts": [{"from": "free WOCl4's W bonded to O and 4 Cl", "eV": {"r²SCAN": -6.49, "RPBE": -6.18, "PBEsol": -5.88}, "initial-state_part_in_r²SCAN_eV": -3.15, "final-state_part_in_r²SCAN_eV": -3.34}], "in_r²SCAN": {"bader_charge_without_and_with_the_hole_e": [1.23, 0.82], "species'_gain_of_bader_electrons_with_the_hole": 1.23, "correction_for_the_hole's_images_already_included_eV": 0.0}}, {"line": "Cl 2p3/2", "atom": "Cl2", "which_is": "Cl in WOCl4, bonded to W, and to 3 Mo of the surface", "atoms_like_it_with_itself": 2, "bond_lengths_ang": {"W": [2.55], "surface Mo": [2.6, 2.72, 2.75]}, "height_over_the_clean_face's_outermost_heavy_atom_ang": 2.2, "binding_energy_eV": {"r²SCAN": 199.47, "RPBE": 199.49, "PBEsol": 199.52}, "shifts": [{"from": "free WOCl4's Cl bonded to W", "eV": {"r²SCAN": -1.91, "RPBE": -1.97, "PBEsol": -1.75}, "initial-state_part_in_r²SCAN_eV": 0.84, "final-state_part_in_r²SCAN_eV": -2.75}], "in_r²SCAN": {"bader_charge_without_and_with_the_hole_e": [-0.61, -0.11], "species'_gain_of_bader_electrons_with_the_hole": 0.64, "range_of_the_like_atoms'_initial-state_shifts_from_this_one_eV": [0.0, 0.16], "correction_for_the_hole's_images_already_included_eV": 0.0}}, {"line": "O 1s", "atom": "O3", "which_is": "O in WOCl4, bonded to W, and to 3 Mo of the surface", "atoms_like_it_with_itself": 1, "bond_lengths_ang": {"W": [2.1], "surface Mo": [2.13, 2.14, 2.14]}, "height_over_the_clean_face's_outermost_heavy_atom_ang": 1.4, "binding_energy_eV": {"r²SCAN": 530.78, "RPBE": 530.88, "PBEsol": 531.12}, "shifts": [{"from": "free WOCl4's O bonded to W", "eV": {"r²SCAN": -3.43, "RPBE": -3.34, "PBEsol": -3.02}, "initial-state_part_in_r²SCAN_eV": -0.77, "final-state_part_in_r²SCAN_eV": -2.66}], "in_r²SCAN": {"bader_charge_without_and_with_the_hole_e": [-1.14, -0.78], "species'_gain_of_bader_electrons_with_the_hole": 0.75, "correction_for_the_hole's_images_already_included_eV": 0.0}}, {"line": "Cl 2p3/2", "atom": "Cl4", "which_is": "Cl in WOCl4, bonded to W, and to 2 Mo of the surface", "atoms_like_it_with_itself": 1, "bond_lengths_ang": {"W": [2.54], "surface Mo": [2.56, 2.66]}, "height_over_the_clean_face's_outermost_heavy_atom_ang": 2.3, "binding_energy_eV": {"r²SCAN": 199.09, "RPBE": 199.14, "PBEsol": 199.18}, "shifts": [{"from": "free WOCl4's Cl bonded to W", "eV": {"r²SCAN": -2.29, "RPBE": -2.31, "PBEsol": -2.1}, "initial-state_part_in_r²SCAN_eV": 0.3, "final-state_part_in_r²SCAN_eV": -2.59}], "in_r²SCAN": {"bader_charge_without_and_with_the_hole_e": [-0.59, -0.07], "species'_gain_of_bader_electrons_with_the_hole": 0.64, "correction_for_the_hole's_images_already_included_eV": 0.0}}, {"line": "Cl 2p3/2", "atom": "Cl5", "which_is": "Cl in WOCl4, bonded to W", "atoms_like_it_with_itself": 1, "bond_lengths_ang": {"W": [2.35]}, "height_over_the_clean_face's_outermost_heavy_atom_ang": 4.3, "doubt": "The hole draws much of an electron from the slab, although it lies over 4 Å above the surface. That state may be weak in a spectrum, whose main line would then lie higher.", "binding_energy_eV": {"r²SCAN": 197.73, "RPBE": 197.83, "PBEsol": 197.83}, "shifts": [{"from": "free WOCl4's Cl bonded to W", "eV": {"r²SCAN": -3.65, "RPBE": -3.62, "PBEsol": -3.44}, "initial-state_part_in_r²SCAN_eV": -1.7, "final-state_part_in_r²SCAN_eV": -1.95}], "in_r²SCAN": {"bader_charge_without_and_with_the_hole_e": [-0.58, 0.01], "species'_gain_of_bader_electrons_with_the_hole": 0.85, "correction_for_the_hole's_images_already_included_eV": -0.1}}, {"line": "Mo 3d5/2", "atom": "Mo6", "which_is": "surface Mo bonded to 10 Mo, and to O, W and Cl of the species", "atoms_like_it_with_itself": 2, "bond_lengths_ang": {"Mo": "2.59 to 3.39", "species O": [2.14], "species W": [2.52], "species Cl": [2.66]}, "height_over_the_clean_face's_outermost_heavy_atom_ang": 0.0, "binding_energy_eV": {"r²SCAN": 227.85, "RPBE": 227.84, "PBEsol": 227.84}, "shifts": [{"from": "the substrate's own line", "eV": {"r²SCAN": -0.04, "RPBE": -0.06, "PBEsol": -0.06}, "initial-state_part_in_r²SCAN_eV": -0.05, "final-state_part_in_r²SCAN_eV": 0.01}], "in_r²SCAN": {"bader_charge_without_and_with_the_hole_e": [0.32, -0.14], "range_of_the_like_atoms'_initial-state_shifts_from_this_one_eV": [0.0, 0.2], "correction_for_the_hole's_images_already_included_eV": 0.0}}, {"line": "Mo 3d5/2", "atom": "Mo7", "which_is": "surface Mo bonded to 10 Mo, and to W and 2 Cl of the species", "atoms_like_it_with_itself": 1, "bond_lengths_ang": {"Mo": "2.68 to 3.39", "species W": [2.62], "species Cl": [2.71, 2.72]}, "height_over_the_clean_face's_outermost_heavy_atom_ang": 0.1, "binding_energy_eV": {"r²SCAN": 227.94, "RPBE": 227.91, "PBEsol": 227.91}, "shifts": [{"from": "the substrate's own line", "eV": {"r²SCAN": 0.04, "RPBE": 0.01, "PBEsol": 0.01}, "initial-state_part_in_r²SCAN_eV": 0.11, "final-state_part_in_r²SCAN_eV": -0.07}], "in_r²SCAN": {"bader_charge_without_and_with_the_hole_e": [0.22, -0.22], "correction_for_the_hole's_images_already_included_eV": 0.0}}, {"line": "Mo 3d5/2", "atom": "Mo8", "which_is": "surface Mo bonded to 10 Mo, and to Cl and W of the species", "atoms_like_it_with_itself": 1, "bond_lengths_ang": {"Mo": "2.67 to 3.18", "species Cl": [2.6], "species W": [2.93]}, "height_over_the_clean_face's_outermost_heavy_atom_ang": 0.1, "binding_energy_eV": {"r²SCAN": 227.69, "RPBE": 227.68, "PBEsol": 227.69}, "shifts": [{"from": "the substrate's own line", "eV": {"r²SCAN": -0.2, "RPBE": -0.22, "PBEsol": -0.21}, "initial-state_part_in_r²SCAN_eV": -0.04, "final-state_part_in_r²SCAN_eV": -0.16}], "in_r²SCAN": {"bader_charge_without_and_with_the_hole_e": [0.2, -0.23], "correction_for_the_hole's_images_already_included_eV": 0.0}}, {"line": "Mo 3d5/2", "atom": "Mo9", "which_is": "surface Mo bonded to 10 Mo, and to Cl of the species", "atoms_like_it_with_itself": 3, "bond_lengths_ang": {"Mo": "2.64 to 3.17", "species Cl": [2.56]}, "height_over_the_clean_face's_outermost_heavy_atom_ang": 0.0, "binding_energy_eV": {"r²SCAN": 227.8, "RPBE": 227.77, "PBEsol": 227.77}, "shifts": [{"from": "the substrate's own line", "eV": {"r²SCAN": -0.1, "RPBE": -0.13, "PBEsol": -0.12}, "initial-state_part_in_r²SCAN_eV": 0.02, "final-state_part_in_r²SCAN_eV": -0.12}], "in_r²SCAN": {"bader_charge_without_and_with_the_hole_e": [0.12, -0.31], "correction_for_the_hole's_images_already_included_eV": 0.0}}], "agreement_of_the_functionals": {"shifts_whose_sign_they_agree_on": 7, "shifts_whose_sign_they_disagree_on": 0, "other_shifts_within_0.1_eV_of_zero_in_one_or_more": 2, "their_mean_span": "0.19 eV, or 10% of the shifts' mean size"}, "clean_face's_top_atoms'_binding_energies_in_r²SCAN_eV": ["Mo bonded to 10 Mo, 0.0 Å deep: 227.71", "Mo bonded to 14 Mo, 2.1 Å deep: 228.03"], "structure": {"about": "In Å, with z along the outward normal. The atoms with lines are numbered, and the rest of the species and the slab's nearest atoms follow.", "cell_ang": [[10.891, 0.0, 0.0], [-3.63, 10.268, 0.0], [0.0, 0.0, 21.0]], "atoms": ["W1 0.00 0.00 0.00", "Cl2 -2.46 -0.61 0.22", "O3 -0.33 2.00 -0.54", "Cl4 2.36 0.90 0.30", "Cl5 -0.11 0.23 2.34", "Mo6 1.02 1.18 -1.98", "Mo7 -0.98 -1.56 -1.86", "Mo8 1.72 -1.47 -1.86", "Mo9 3.65 1.04 -1.90", "Cl 0.51 -2.50 0.20", "Mo -0.05 3.66 -1.85", "Mo -1.77 1.08 -1.83", "Mo 1.84 2.41 -4.12", "Mo -3.66 -1.47 -1.93", "Mo 0.88 -2.75 -4.05", "Mo -0.01 -4.08 -1.90", "Mo 2.73 -0.18 -4.11", "Mo -1.84 -2.79 -4.10", "Mo 4.52 -1.50 -1.97", "Mo 6.34 1.13 -1.97", "Mo -0.02 -0.20 -4.06", "Mo 4.56 2.37 -4.10", "Mo 2.73 3.70 -2.02", "Mo 2.78 -4.12 -1.95", "Mo -2.75 -4.05 -2.00", "Mo -0.89 2.38 -4.08", "Mo 5.44 -0.20 -4.09", "Mo -2.72 -0.22 -4.09", "Mo 5.45 3.65 -1.95", "Mo 3.61 -2.75 -4.08", "Mo 0.82 -6.55 -1.97"]}, "run_times": ["the ground state of a slab in VASP, in PBEsol and then RPBE and then r²SCAN (70 atoms): 3,450 s on 16 vCPUs (AMD EPYC).", "a core hole of a slab in VASP, in PBEsol and then RPBE and then r²SCAN, 9 runs (70 atoms): 2,365 to 3,772 s each on 16 vCPUs (AMD EPYC, Intel Xeon)."]}